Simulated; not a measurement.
{"formula": "WFe2", "space_group": "P6_3/mmc", "property": "phonon-limited electrical resistivity", "method": {"name": "An attempt at harmonic phonons and their coupling to each spin's electrons by linear response in PBEsol, without spin–orbit coupling, and then at the Boltzmann equation with the spins held as they came out, whose result our own script scales to the converged plasma energies", "program": "dft"}, "notes": ["Magnons and disorder of the spins are left out. They add to the resistivity and mix the two spins' currents, the more so the nearer the ordering temperature is, which isn't calculated here. Spin–orbit coupling, which mixes the spins, is left out too, and may matter with W.", "These numbers are for spins that are held in order, which can itself make directions differ. If the real crystal orders only below 300 K, or not at all, then at 300 K its current isn't polarised, and any disordered moments may scatter more than the phonons do.", "It's in PBEsol since we don't run r²SCAN's linear response on magnets.", "The remaining notes are on the crystal's structure and ground state.", "r²SCAN puts the magnetic metals Cr, Fe and Co too low in energy beside many of their compounds, so one that has been made can seem unstable, most of all where that element is among its competing phases.", "r²SCAN can give a metal moments that are too large, or that the real one lacks, and can choose the wrong order."], "caution": "Some of these results are doubtful; see the notes after them.", "values": {"resistivity_300K_microohm_cm": null}, "structure": {"cell": {"a": 4.785, "c": 7.806}, "sites": [["W", "4f", "1/3", "2/3", 0.06], ["Fe", "2a", 0, 0, 0], ["Fe", "6h", 0.8301, 0.6602, 0.25]], "relaxed_in": "r²SCAN", "starting_structure": "a calculated one from the Materials Project"}, "ground_state": {"method": "r²SCAN", "program": "dft", "energy_above_hull_meV_per_atom": 133, "magnetic_order": "ferromagnetic"}, "notes_on_the_results": {"notes": ["No value is given. PBEsol loses or turns 78% of its moments, so the response would be of another state than the ground state's. Either state may be the real one.", "The run's numbers follow all the same. They may be far off.", "The DFT code relaxed the crystal again in PBEsol, starting from the ground state's magnetic order, where its volume is 8.7% smaller. The moments within its atoms' spheres are 67% below the ground state's, and its net moment is 1.15 μB per formula unit, against the ground state's 5.19. Linear response gave its harmonic phonons and their coupling to each spin's electrons, on a mesh that stands for a supercell 14 Å wide.", "With the spins held as they came out, the Boltzmann equation gives a perfect crystal 59.4 μΩ cm from phonons at 300 K, as the inverse of its mean conductivity. It is 58.4 in the plane of a and b, and 61.7 along c. The mean free path, weighted by the current, is 3.51 nm.", "Carriers, in PBEsol: those of the majority spin have a plasma energy of 2.03 eV and 0.73 states per eV per atom, with λ = 0.63 and λ_tr = 0.69. Those of the minority have a plasma energy of 2.13 eV and 0.29 states per eV per atom, with λ = 0.38 and λ_tr = 0.36. λ_tr counts each collision by how much it turns the current.", "By Ziman's formula, each spin's conductivity goes as its plasma energy squared over λ_tr. If only phonons scatter, and no collision flips a spin, the current's spin polarisation is then −35% in the mean over directions, and runs from −41% to −22% with the direction.", "By Drude's formula, the resistivity is scaled from the plasma energies on the Fermi surface's mesh to the converged ones. On half as many points along each axis of that mesh, it differs by up to 2%. For any spin that carries much of the current, the full mesh's density of states is within 3% of the converged one. The phonons' own mesh wasn't refined. At q = (0.5, 0, 0) and q = (0.5, 0, 0.5) in the reciprocal axes of the cell that is given, where a distortion would double the primitive cell, the phonons are merely interpolated, so an instability there could be missed."], "on_the_method": {"known_error": "It leaves out magnons and disorder of the spins, and in our tests it gave 0.24 to 0.79 times the measured resistivities of seven magnets that are ordered at 300 K, and Fe's current a polarisation of 21%, against 77% measured in a film (arXiv:2412.20531). Those runs had passed the checks that this one failed."}}, "run_times": {"this_property": ["PBEsol single point, 2 runs (12 atoms, spin-polarised): 10 s (75 k-points) and 36 s (847 k-points) on 4 vCPUs (Intel Xeon).", "PBEsol relaxation (12 atoms, 320 k-points, spin-polarised, 8 steps): 22 s on 4 vCPUs (AMD EPYC 9R45).", "PBEsol DFPT electron–phonon coupling with its ground state and Boltzmann resistivity (12 atoms, 144 k-points, 18-point q-mesh, 3,888-point fine k- and q-mesh, spin-polarised): 38 min on 60 vCPUs (Intel Xeon).", "Together these used 38 vCPU-hours."]}}